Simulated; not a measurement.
{"formula": "Au", "space_group": "I4/mmm", "property": "optical response and colour of a metal", "method": {"name": "r²SCAN", "program": "dft", "known_error": "In our tests on 21 metals, its reflectance near 633 nm missed the measured one by 4 percentage points in the median, but by 19 to 28 in copper, TiN and AuAl₂, and in an earlier test by 38 in VN."}, "notes": ["The spectrum is that of independent particles, without local fields or spin–orbit coupling. The free electrons' damping isn't calculated, but taken as 0.1 eV. The transitions between bands are smeared by 0.1 eV, and their lifetimes, which would smooth peaks and dips, are left out.", "A reflectance is a flat surface's at normal incidence, and the colour is that of its mirror reflection in daylight. They and ε are means over polarisations. The film is free-standing and has that mean ε, and the sunlight is AM1.5G. The sphere is far smaller than the wavelength, and a value for a range is a mean over photon energy.", "r²SCAN puts the filled d bands of Au too high, so any transitions from them begin too low, in a true metal by some tenths of an eV.", "The lowest plasmon is taken as the first energy at which ε₁ rises through zero with an ε₂ under 2, or under 5 if that zero is sharp."], "caution": "The crystal's structure or ground state is in some doubt; see the notes after the results.", "values": {"unscreened_plasma_energy_of_free_electrons_eV": 9.24, "least_unscreened_plasma_energy_over_polarisations_eV": 9.12, "polarisation_of_plasmon_and_onset": "none, as they are those of the mean ε", "lowest_plasmon_eV": null, "interband_onset_eV": 1.83, "reflectance_percent": {"450 nm": 51, "550 nm": 57, "633 nm": 78, "650 nm": 83}, "permittivity_at_633_nm": {"ε1": -8.9, "ε2": 4.0}, "interband_ε2": {"0.5 eV": 0.0, "0.75 eV": 0.0, "1 eV": 0.0, "1.25 eV": 0.0, "1.5 eV": 0.0, "2 eV": 3.4, "3 eV": 7.1, "5 eV": 5.0}, "plasmonic_quality_−ε1/ε2_at_633_nm": 2.3, "colour_CIELAB": {"L*": 82, "a*": 9, "b*": 9, "C*": 13}, "sunlight_absorbed_by_an_opaque_piece_percent": 20, "daylight_through_a_10_nm_film_percent": 49, "width_of_hyperbolic_range_eV": 0.0, "absorption_of_a_small_sphere_in_water_um2_per_um3": {"400 to 700 nm": 32, "700 to 1350 nm": 0.67}, "mean_interband_ε2_from_800_to_2500_nm": 0.0}, "measured": ["Measured on Au (Fm-3m): plasma energy 8.83 eV (optical constants).", "Measured on Au (Fm-3m): plasma energy 9 eV (Drude, interband term separate).", "Measured on Au (Fm-3m): plasma energy 9 eV (approximate, Drude plasma energy)."], "structure": {"cell": {"a": 3.505, "c": 2.885}, "sites": [["Au", "2a", 0, 0, 0]], "relaxed_in": "r²SCAN", "starting_structure": "a calculated one from the Open Quantum Materials Database"}, "ground_state": {"method": "r²SCAN", "program": "dft", "energy_above_hull_meV_per_atom": 9, "magnetic_order": "none"}, "notes_on_the_results": {"notes": ["The free electrons' plasma energy is 9.24 eV (9.1 across c and 9.5 along c). The mean ε₁ first rises through zero at 4.46 eV, but with an ε₂ of 5.0 that is too damped to count as a plasmon. The mean ε has no plasmon up to 24 eV.", "Up to 8 eV, the mean ε₂ of the transitions between bands has a local peak of 7.5 at 2.7 eV. It first reaches 1 at 1.83 eV.", "At 633 nm, by axis, ε is −7.6 + 4.5i across c and −12 + 2.9i along c. Depending on the polarisation, it reflects 73% across c and 88% along c, a contrast of 15 points.", "The absorption of a small sphere of it in water has no strong, clear peak between 0.5 and 5 eV, but rises to 65 μm² per μm³ by 5 eV. The sphere's plasmon needs ε₁ near −3.5 and a small ε₂.", "From 4.17 eV to 4.77 eV, ε₁ is negative for one polarisation and positive for another, and that is the widest of several such stretches. But to count as hyperbolic it has to be larger in size than ε₂ in both, and no such range is 0.05 eV wide. Within that stretch it comes nearest at 4.36 eV, where ε is −0.58 + 5.3i across c and 0.51 + 4.5i along c.", "The remaining notes are on the crystal's structure and ground state.", "Another structure of this formula, one from the Materials Project in space group Fm-3m, lies 9 meV per atom below the crystal."]}, "run_times": {"this_property": ["r²SCAN single point with independent-particle optics (1 atom, 15×15×15 k-mesh, 17 bands, k·p interpolation between the k-points): 22 s on 4 vCPUs (AMD EPYC)."]}}